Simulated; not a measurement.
{"step": "Hf(NH)I3* + H* → Hf(NH)I2* + HI*", "face": "HfN(100)", "about": "Part of a network of reactions for the thermal atomic layer deposition of HfN on itself. The slab was cut from the crystal at rev-vdW-DF2's lattice (a = 4.529 Å), and is 6.9 Å thick, with its lowest 50% of atoms held and Hf and N outermost. In rev-vdW-DF2 it had the lowest surface energy of 6 endings with the film's own formula, of 6 low-index faces that aren't polar, each in its smallest cell. In rev-vdW-DF2's tests of this slab with Cl, CO and an adatom, a finer k-mesh than the energies' moved an energy of adsorption by up to 0.02 eV (1.1%), a wider cell (where the site was the same) by 0.01 eV (0.6%), and more held layers by 0.07 eV (3.0%), where the percentages are of those energies' mean size. Its low work function can bring the program's warning of density in the vacuum, but 7.5 Å more vacuum moved the energies of NH₃, NH₂ and Br by at most 0.001 eV (0.1% of their binding). Vibrations are taken on a rigid slab, so by the reduced mass the stretch of a bond to one of its N, other than H's, can be a quarter or more too low.", "method": "Plane-wave PAW DFT in our DFT code. rev-vdW-DF2 made the structures and vibrations, from starts that learned potentials proposed, and r²SCAN+rVV10, optB88-vdW and RPBE are single points on those structures. optB88-vdW is close kin to rev-vdW-DF2, so their agreement shows little, and RPBE has no dispersion, so it binds large fragments too weakly. A star marks what is adsorbed. Each fragment is alone in its cell on a clean face, where a film that grows is crowded and rough. Energies are electronic, with no zero-point energy unless they say so. The slab is Hf40N40, with its lowest 40 atoms held, in a cell of 1.03 nm² by 22.5 Å, with a dipole correction. Its k-mesh is 2×2 shifted for structures and 3×3 for energies, which are extrapolated from a Gaussian smearing of 0.2 eV. Each energy had a search for lower electronic states. rev-vdW-DF2's also tested for a magnet, and the other methods have spin only where it found one. Wavenumbers are with the slab held still, so by the reduced mass the stretch of a bond to one of its atoms is too low, by up to about half where that atom is much the lighter. Reactants and products are each at their lowest found, and apart, from runs that aren't among those timed here. Atoms count as bonded within 1.22 times the sum of their covalent radii plus 0.1 Å, and hollows of different stacking aren't told apart.", "search": "The learned potential PET-MAD began 36 scans and 80 guesses with the bonds half made, and refined the lowest, which it also tried at 24 other places. Another learned potential climbed from 32 copies of the lowest tops. DFT tried 2 of the lowest paths, and a lower one may exist. Moves between sites and conformers are taken to be faster than the step. One calculator jumped between all these structures, which is the likely cause of any warning on its trajectory's energy.", "known_errors": ["Against 15 barriers of small molecules on Ru, Rh, Ir and NiAl, derived from measurements (three are those of functionals that match molecular beams, one of them RPBE), the mean absolute error was 0.41 eV (46% of the mean size) in rev-vdW-DF2, 0.50 (55%) in r²SCAN+rVV10, 0.35 (39%) in optB88-vdW and 0.16 (18%) in RPBE. On average rev-vdW-DF2 put the 7 from the gas 0.56 eV (77%) too low, the 5 splittings on the surface 0.29 eV (31%) too low and the 3 recombinations 0.28 eV (22%) too high. In rev-vdW-DF2, 29 differences between them of over 0.2 eV (0.87 on average) were 58% off, and 86% had the right sign. So rev-vdW-DF2 missed our pass mark (0.2 eV and 25%, with differences under 50% off and 85% right in sign). RPBE met it. Trends between faces are barely tested. No measured case had a halogen, a precursor or a large ligand, or was on Mo or a silicide.", "In all 26 whole reactions that were checked against tabulated enthalpies (of metal halides, carbonyls and RuO₄), all four methods put the way from the gaseous precursor to the film too far uphill, by a mean 1.6 to 1.9 eV a molecule (47% to 57% of the mean size). Their spread doesn't show this error, and how it's shared among the steps is unknown.", "A random 162 steps were searched again on PET-MAD alone, about three times as hard and from another seed. In rev-vdW-DF2 its top was over 0.1 eV lower (about 14% of a typical barrier) in 24, and that much higher in 11. Only 10 of the lower ones were converged saddles that lead to the products, and those were at most 0.5 eV lower.", "As a test of the program alone, VASP made r²SCAN+rVV10 single points on the same structures for 1099 steps of smaller fragments without spin. Its barriers differed from our DFT code's by a mean 0.004 eV (0.6% of their mean size), and by at most 0.03."], "outcome": "The top is a saddle that was converged on DFT's forces, with a negative curvature along its mode. DFT relaxations from its two sides gave the structures before and after it. Those could stop at 0.05 eV/Å, so either may be a shelf and no true minimum.", "top_above_the_reactants_eV": {"rev-vdW-DF2": 2.93, "r²SCAN+rVV10": 3.3, "optB88-vdW": 3.02, "RPBE": 2.97, "range": "0.37 eV, 12% of their mean size (0.37 eV without RPBE)"}, "rates": {"about": "By transition-state theory, at kT/h over the highest in free energy of the top and the two sides, with no tunnelling, diffusion or count of equivalent paths. Where two fragments meet, a constant is per site, and is to be multiplied by both coverages. The adsorbate's atoms vibrate harmonically on a rigid slab, with imaginary modes and those under 50 cm⁻¹ raised to that, which understates the entropy of what is loosely bound.", "°C": [200, 300, 400], "forward": {"rev-vdW-DF2_zero_point_change_to_the_top_eV": -0.05, "rev-vdW-DF2_prefactor_over_the_top_at_300_°C_per_s": "1.3e+13", "log10_rate_constant_per_s": {"rev-vdW-DF2": [-17.6, -12.2, -8.4], "r²SCAN+rVV10": [-21.6, -15.5, -11.2], "optB88-vdW": [-18.5, -13.0, -9.1], "RPBE": [-18.0, -12.6, -8.7], "range": [4.0, 3.3, 2.8], "range_without_RPBE": [4.0, 3.3, 2.8]}}}, "in_rev-vdW-DF2": {"apart": {"Hf(NH)I3*": "Hf to 4 Hf and 1 N; I to 1 Hf (×3); N to 1 Hf", "H*": "H to 1 Hf", "Hf(NH)I2*": "Hf to 4 Hf and 1 N; I to 1 Hf (×2); N to 1 Hf"}, "along_the_path": {"before": {"eV_against_the_top_on_the_structures_mesh": -2.86, "parting_Hf1–I2_Å": 2.88, "forming_I2–H7_Å": 4.06, "bonded": "Hf to 4 Hf and 1 N; I to 1 Hf (×3); N to 1 Hf; H to 1 Hf"}, "top": {"eV_against_the_top_on_the_structures_mesh": 0.0, "parting_Hf1–I2_Å": 3.68, "forming_I2–H7_Å": 1.81, "bonded": "Hf to 4 Hf and 1 N; I to 2 Hf; I to 1 Hf (×2); N to 1 Hf"}, "after": {"eV_against_the_top_on_the_structures_mesh": -0.09, "parting_Hf1–I2_Å": 4.45, "forming_I2–H7_Å": 1.71, "bonded": "Hf to 4 Hf and 1 N; I to 1 Hf (×3); N to 1 Hf"}}, "at_the_top": {"bonds_to_the_slab_Å": {"Hf1–N(s)": [2.1], "Hf1–Hf(s)": [3.08, 3.16, 3.22, 3.25], "I2–Hf(s)": [3.34, 3.48], "I3–Hf(s)": [2.99], "I4–Hf(s)": [2.97], "N5–Hf(s)": [2.12]}, "own_bonds_Å": {"Hf1–I3": 2.98, "Hf1–I4": 2.95, "Hf1–N5": 1.98, "N5–H6": 1.02, "I2–H7": 1.81}, "bader_charge_e": -1.09, "bader_charges_e": {"Hf1": 1.61, "I2": -0.22, "I3": -0.64, "I4": -0.6, "N5": -1.45, "H6": 0.36, "H7": -0.16}, "work_function_eV": {"clean": 2.87, "with_it": 3.91}, "d_band_centre_of_the_bonded_atoms_when_clean_eV": 1.44, "largest_move_of_a_slab_atom_Å": 0.26, "wavenumbers_cm-1": "51i 31 35 49 51 65 71 85 90 118 124 165 168 217 323 424 438 596 635 1223 3427", "structure_Å": "Hf1 0.00 0.00 2.16; I2 -0.68 -3.52 2.97; I3 2.60 -1.26 2.91; I4 1.38 2.50 2.91; N5 -1.81 0.80 2.20; H6 -2.46 1.10 2.93; H7 -0.84 -5.16 3.72; Hf(s) -2.03 1.07 0.11; Hf(s) 1.11 2.14 -0.03; Hf(s) 2.13 -1.01 -0.03; Hf(s) -0.97 -2.06 -0.02; N(s) 0.05 0.06 0.06; Hf(s) 0.05 -5.00 -0.09"}}, "notes": ["HI* has no energy, as it relaxed to H* + I*."], "doubts": ["Some of these results are doubtful; see the notes after them."], "notes_on_the_results": {"doubts": ["No minimum was found for HI on this face, so the barrier leaves out the products. With HI as a gas they lie 3.50 eV above the reactants in rev-vdW-DF2, and 0.57 eV above this top, so freeing it takes at least that much more."]}, "run_times": ["a search for a fragment's poses with the learned potential PET-MAD (86 atoms): 517 s on 16 vCPUs (AMD EPYC).", "a search for a step's saddles with the learned potential PET-MAD (87 atoms): 1,283 s on 16 vCPUs (AMD EPYC).", "rev-vdW-DF2 search for a saddle and its ends in our DFT code, with the learned potential PET-MAD choosing the steps, 2 runs (87 atoms): 790 to 3,476 s each on 16 vCPUs (AMD EPYC, Intel Xeon).", "rev-vdW-DF2 relaxation of a slab in our DFT code (80 atoms): 41 s on 16 vCPUs (AMD EPYC).", "rev-vdW-DF2 single point on a slab in our DFT code, with a search for lower electronic states, 3 runs (80 to 87 atoms): 29 to 1,008 s each on 16 vCPUs (AMD EPYC, Intel Xeon).", "r²SCAN+rVV10 single point on a slab in our DFT code, with a search for lower electronic states, 2 runs (80 to 87 atoms): 363 to 399 s each on 16 vCPUs (Intel Xeon).", "optB88-vdW single point on a slab in our DFT code, with a search for lower electronic states, 2 runs (80 to 87 atoms): 70 to 164 s each on 16 vCPUs (Intel Xeon).", "RPBE single point on a slab in our DFT code, with a search for lower electronic states, 2 runs (80 to 87 atoms): 51 to 70 s each on 16 vCPUs (AMD EPYC).", "searches for saddles and their ends with a learned potential, and not DFT (87 atoms): 33 s on one shared H100.", "rev-vdW-DF2 force constants of an adsorbate by finite differences in our DFT code, 2 runs (87 atoms): 461 to 607 s each on 16 vCPUs (Intel Xeon)."]}